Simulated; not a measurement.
{"material": "amorphous Nb₂O₅ on monolayer MoSe₂", "family": "amorphous insulators on monolayer channels", "design": {"channel": "MoSe2", "host": "Nb", "guest": null, "share": 0.2, "nitrogen": 0}, "what": "one periodic stack of amorphous Nb₂O₅ and monolayer MoSe₂, with two interfaces", "formula": "Mo12Nb34H8O89Se24", "method": "A stack is periodic, with one perfect trigonal prismatic sheet of 12 formula units between the two faces of a film of the insulator. The film was melted and quenched alone by the learned potential PET-MAD, with every mass set to 25 u, and four hydrogens on each face, which extra anions balance (two H₂O in an oxide). Restraints kept it within 21 Å, the anions apart, and each hydrogen on an anion near its face. That potential, with D3's dispersion, laid the sheet on the film and set the stack's height. Then r²SCAN+rVV10 relaxed its atoms for up to about eight steps at Γ, and r²SCAN at one other k-point lined up the sheet and the film's middle by the potentials at their atoms. The insulator's edges are medians over 6 cells of the glass alone, which PET-MAD quenched and r²SCAN relaxed. They are from PBE0 with 1/ε∞ of exact exchange, in one snapshot of PET-MAD's zero-point and 300 K vibrations. The sheet is cut from the 2H crystal, as r²SCAN+rVV10 relaxes that. Its edges are the free sheet's in HSE06, each moved as spin–orbit coupling moves r²SCAN's. The code is our DFT code, but for the crystal, the spin–orbit shifts and the glass's ε∞, which are VASP's.", "check_against_measurements": {"summary": "This method failed its check, against 20 barriers for holes by photoemission on MoS₂ and WS₂ of one or more layers. A change of insulator was 1.31 eV off (root mean square), where 0.5 was allowed and predicting no change gives 1.28. The values were 1.0 eV off, and the worst, one each of TiO₂ and ZnO, 2.5 eV. Three changes of channel on silica were 0.95 eV off, against 0.57. Six conduction edges by internal photoemission were from 0.4 eV too low to 1.4 eV too high. These figures are from before hydrogen was tethered to the anions in the melt. The channel's gap, which the barrier for electrons subtracts, is unchecked, as are the density, the permittivity and the bonds.", "properties": {}}, "caveats": ["The barriers rest on the dipoles of the film's faces, which the potential and the assumed amount of hydrogen set, and the standard errors leave that out. The potential feels no long-range field, and nothing keeps a film unpolarised. So a stack's barriers are for the film's middle, between faces whose own can differ by 2 eV. An insulator that is grown on a sheet may meet it quite differently, and its screening of the sheet's gap isn't included.", "A stack has a gap if r²SCAN gives it over 0.3 eV at its one k-point. The others are averaged in, and the mean is unsound if they are the majority.", "By our own rule, a cell is partly crystallised if its cations' strongest Bragg peak is over half a perfect crystal's. Glassy ones have 0.15 to 0.4 of it, and some lie between.", "The hybrid's gaps of these glasses can miss those of real films by about 2 eV either way. Silica's is 9.9 eV against a measured 8.9 (Afanas'ev and Stesmans, 2000).", "The quick quench leaves defects in some films, such as molecules of water, or silicon with under four anions."], "this_stack": {"electron_barrier_ev": -0.203, "hole_barrier_ev": 3.672, "r2scan_gap_at_one_k_point_ev": 0.979}, "mean_of_all_stacks": {"electron_barrier_ev": -0.175, "hole_barrier_ev": 3.644, "percent_with_a_gap": 100.0}, "partly_crystallised": false, "strongest_bragg_peak_of_the_cations": 0.243, "closest_pair_across_without_hydrogen": {"atoms": "Se–O", "angstrom": 3.06}, "hydrogens_on_no_anion": 0, "oxygens_with_two_or_more_hydrogens": 2, "quench_ps": 15.0, "structure_from_learned_potential": {"lattice_angstrom": [[11.46, 0.0, 0.0], [-5.73, 9.924, 0.0], [0.0, 0.0, 23.374]], "sites_fractional": [["Mo", 0.1729, 0.6961, 0.0811], ["Se", 0.8407, 0.3651, 0.0128], ["Se", 0.8417, 0.3645, 0.154], ["Mo", 0.3403, 0.0295, 0.0815], ["Se", 0.0059, 0.6957, 0.0105], ["Se", 0.0084, 0.6979, 0.1526], ["Mo", 0.1744, 0.1961, 0.0817], ["Se", 0.839, 0.8621, 0.0107], ["Se", 0.8416, 0.863, 0.153], ["Mo", 0.3406, 0.5293, 0.0822], ["Se", 0.0076, 0.1966, 0.0112], ["Se", 0.0082, 0.1963, 0.1531], ["Mo", 0.5071, 0.8632, 0.0821], ["Se", 0.1734, 0.5288, 0.0113], ["Se", 0.1739, 0.5308, 0.1528], ["Mo", 0.5072, 0.3629, 0.0825], ["Se", 0.1737, 0.0293, 0.0104], ["Se", 0.1735, 0.0289, 0.1522], ["Mo", 0.674, 0.6964, 0.0826], ["Se", 0.3414, 0.3635, 0.0114], ["Se", 0.3401, 0.3625, 0.1529], ["Mo", 0.8418, 0.0296, 0.0823], ["Se", 0.5074, 0.6964, 0.012], ["Se", 0.5066, 0.6966, 0.1532], ["Mo", 0.6746, 0.1981, 0.0834], ["Se", 0.3414, 0.863, 0.0105], ["Se", 0.3384, 0.8621, 0.1516], ["Mo", 0.8408, 0.531, 0.0829], ["Se", 0.5089, 0.1973, 0.0115], ["Se", 0.5056, 0.1953, 0.1535], ["Mo", 0.0066, 0.8626, 0.0813], ["Se", 0.6741, 0.5301, 0.0118], ["Se", 0.6733, 0.5295, 0.1535], ["Mo", 0.0073, 0.3631, 0.0825], ["Se", 0.6752, 0.0323, 0.0131], ["Se", 0.675, 0.0301, 0.1531], ["O", 0.8746, 0.8639, 0.7403], ["O", 0.2619, 0.9666, 0.8298], ["O", 0.8335, 0.2813, 0.7507], ["O", 0.0875, 0.894, 0.4129], ["O", 0.4634, 0.3787, 0.6389], ["O", 0.5058, 0.1517, 0.4946], ["O", 0.1852, 0.2297, 0.8763], ["O", 0.6561, 0.93, 0.333], ["O", 0.9135, 0.2626, 0.6291], ["O", 0.5877, 0.8285, 0.6043], ["O", 0.1241, 0.5204, 0.6007], ["O", 0.7661, 0.0592, 0.817], ["Nb", 0.4245, 0.0952, 0.4207], ["O", 0.2817, 0.3974, 0.6045], ["O", 0.8733, 0.8957, 0.628], ["O", 0.8654, 0.9311, 0.4079], ["Nb", 0.6965, 0.6873, 0.76], ["O", 0.2247, 0.66, 0.3302], ["O", 0.5053, 0.9967, 0.8177], ["O", 0.6233, 0.0099, 0.7066], ["O", 0.9624, 0.9941, 0.8729], ["Nb", 0.8999, 0.0799, 0.4726], ["Nb", 0.2096, 0.2476, 0.3758], ["Nb", 0.3537, 0.4226, 0.5086], ["O", 0.8155, 0.8072, 0.3153], ["O", 0.4883, 0.9013, 0.5191], ["O", 0.3365, 0.188, 0.4015], ["Nb", 0.4245, 0.1006, 0.7942], ["O", 0.4732, 0.9629, 0.2645], ["O", 0.5261, 0.541, 0.727], ["Nb", 0.7167, 0.4433, 0.7891], ["O", 0.1508, 0.4171, 0.6868], ["O", 0.166, 0.4199, 0.5125], ["O", 0.1538, 0.7251, 0.6361], ["Nb", 0.1722, 0.7814, 0.3611], ["O", 0.2771, 0.2369, 0.5356], ["O", 0.7901, 0.6046, 0.7344], ["Nb", 0.2865, 0.2166, 0.617], ["Nb", 0.5694, 0.7925, 0.5215], ["O", 0.8282, 0.2307, 0.9023], ["Nb", 0.3601, 0.4586, 0.6915], ["O", 0.2716, 0.6165, 0.4394], ["O", 0.3366, 0.8006, 0.7078], ["O", 0.3259, 0.4166, 0.4272], ["O", 0.4793, 0.6481, 0.3445], ["Nb", 0.0801, 0.3337, 0.5936], ["O", 0.8922, 0.0874, 0.7066], ["O", 0.4316, 0.6102, 0.5279], ["Nb", 0.6694, 0.8039, 0.3666], ["O", 0.4378, 0.7155, 0.81], ["O", 0.9321, 0.4387, 0.5344], ["O", 0.9334, 0.7169, 0.5981], ["O", 0.4287, 0.9385, 0.6227], ["O", 0.1365, 0.8387, 0.7288], ["O", 0.2254, 0.7141, 0.8674], ["Nb", 0.0837, 0.5226, 0.4839], ["O", 0.7447, 0.4265, 0.438], ["Nb", 0.2608, 0.5874, 0.8374], ["O", 0.5779, 0.8837, 0.9092], ["Nb", 0.7818, 0.1718, 0.6882], ["Nb", 0.5129, 0.8333, 0.6743], ["O", 0.5242, 0.4381, 0.4985], ["O", 0.0907, 0.6843, 0.4288], ["Nb", 0.8937, 0.9992, 0.8013], ["O", 0.8041, 0.1457, 0.4356], ["O", 0.6673, 0.1991, 0.6334], ["O", 0.3361, 0.9415, 0.3667], ["O", 0.0847, 0.1685, 0.6261], ["O", 0.9847, 0.4147, 0.4247], ["Nb", 0.6096, 0.3263, 0.6363], ["O", 0.589, 0.1729, 0.3853], ["O", 0.428, 0.1649, 0.6009], ["Nb", 0.1018, 0.8312, 0.4928], ["O", 0.0772, 0.4299, 0.8558], ["O", 0.0819, 0.0659, 0.7617], ["O", 0.722, 0.8206, 0.8226], ["Nb", 0.9097, 0.3014, 0.8309], ["Nb", 0.1748, 0.595, 0.6874], ["O", 0.5966, 0.802, 0.4414], ["Nb", 0.9642, 0.5648, 0.6001], ["O", 0.7802, 0.929, 0.5206], ["O", 0.3525, 0.2259, 0.8053], ["Nb", 0.256, 0.9046, 0.6647], ["O", 0.2958, 0.939, 0.4738], ["O", 0.6556, 0.5508, 0.8233], ["O", 0.9752, 0.194, 0.5321], ["O", 0.3382, 0.5352, 0.8979], ["O", 0.6768, 0.6226, 0.4053], ["Nb", 0.2082, 0.2504, 0.7922], ["O", 0.9869, 0.7383, 0.8335], ["O", 0.2669, 0.2657, 0.7039], ["Nb", 0.7891, 0.3007, 0.4004], ["Nb", 0.1423, 0.782, 0.8068], ["O", 0.057, 0.8038, 0.3124], ["O", 0.6176, 0.7834, 0.7167], ["O", 0.8913, 0.6972, 0.4883], ["Nb", 0.585, 0.8898, 0.8356], ["O", 0.3918, 0.063, 0.7184], ["O", 0.1764, 0.0287, 0.6546], ["O", 0.1002, 0.6808, 0.5304], ["O", 0.0792, 0.1775, 0.4296], ["O", 0.0231, 0.9389, 0.5183], ["O", 0.7551, 0.4632, 0.5983], ["O", 0.6411, 0.356, 0.7122], ["O", 0.9698, 0.519, 0.6756], ["O", 0.0982, 0.0886, 0.3264], ["O", 0.1514, 0.6108, 0.7685], ["O", 0.0103, 0.2113, 0.8047], ["O", 0.2857, 0.4409, 0.7774], ["Nb", 0.981, 0.911, 0.3519], ["O", 0.5908, 0.2669, 0.8158], ["Nb", 0.4091, 0.0053, 0.549], ["O", 0.6843, 0.6795, 0.5337], ["Nb", 0.3029, 0.5662, 0.3702], ["O", 0.2248, 0.9245, 0.5706], ["Nb", 0.8601, 0.8074, 0.5569], ["Nb", 0.9994, 0.012, 0.681], ["O", 0.195, 0.3878, 0.3375], ["O", 0.3977, 0.3458, 0.312], ["O", 0.8266, 0.3372, 0.3298], ["O", 0.3683, 0.6265, 0.6684], ["Nb", 0.7064, 0.557, 0.468], ["O", 0.8602, 0.4465, 0.8274], ["H", 0.5193, 0.9232, 0.2455], ["H", 0.44, 0.4421, 0.3057], ["H", 0.5157, 0.9833, 0.3016], ["H", 0.4698, 0.3293, 0.3222], ["H", 0.7482, 0.1432, 0.9052], ["H", 0.4323, 0.5624, 0.896], ["H", 0.0462, 0.0774, 0.884], ["H", 0.2612, 0.2318, 0.8949]]}, "structure_after_r2scan": {"lattice_angstrom": [[11.46, 0.0, 0.0], [-5.73, 9.924, 0.0], [0.0, 0.0, 23.374]], "sites_fractional": [["Mo", 0.169, 0.7189, 0.0883], ["Se", 0.8366, 0.387, 0.0181], ["Se", 0.8369, 0.387, 0.1605], ["Mo", 0.3361, 0.0523, 0.0887], ["Se", 0.0025, 0.7191, 0.0172], ["Se", 0.0033, 0.7196, 0.1598], ["Mo", 0.1696, 0.219, 0.0892], ["Se", 0.8358, 0.8857, 0.0175], ["Se", 0.837, 0.8865, 0.1601], ["Mo", 0.3358, 0.5527, 0.0893], ["Se", 0.004, 0.2196, 0.0177], ["Se", 0.0031, 0.219, 0.1604], ["Mo", 0.5032, 0.8863, 0.0889], ["Se", 0.169, 0.5519, 0.0178], ["Se", 0.169, 0.5529, 0.1601], ["Mo", 0.5032, 0.3862, 0.089], ["Se", 0.1696, 0.0528, 0.0176], ["Se", 0.1694, 0.0518, 0.16], ["Mo", 0.6698, 0.7198, 0.0892], ["Se", 0.3363, 0.3857, 0.0183], ["Se", 0.3365, 0.3864, 0.1602], ["Mo", 0.8376, 0.053, 0.0888], ["Se", 0.5026, 0.7186, 0.0185], ["Se", 0.503, 0.7199, 0.1603], ["Mo", 0.6707, 0.2203, 0.0895], ["Se", 0.3367, 0.8859, 0.0172], ["Se", 0.3347, 0.8846, 0.1591], ["Mo", 0.8366, 0.5532, 0.089], ["Se", 0.5037, 0.2196, 0.0178], ["Se", 0.5028, 0.2193, 0.1598], ["Mo", 0.0027, 0.8857, 0.0886], ["Se", 0.6696, 0.5531, 0.0178], ["Se", 0.67, 0.5531, 0.1601], ["Mo", 0.0027, 0.3856, 0.0891], ["Se", 0.6703, 0.0539, 0.0187], ["Se", 0.6715, 0.053, 0.1599], ["O", 0.8768, 0.8597, 0.7397], ["O", 0.2543, 0.9577, 0.8262], ["O", 0.8339, 0.2743, 0.7489], ["O", 0.0856, 0.8793, 0.4117], ["O", 0.466, 0.3707, 0.6369], ["O", 0.5014, 0.1385, 0.4934], ["O", 0.1838, 0.2357, 0.8753], ["O", 0.6618, 0.9359, 0.3305], ["O", 0.9162, 0.2556, 0.6265], ["O", 0.5878, 0.821, 0.6029], ["O", 0.1293, 0.5149, 0.5995], ["O", 0.7668, 0.0577, 0.8156], ["Nb", 0.4229, 0.0765, 0.4188], ["O", 0.2868, 0.3927, 0.6027], ["O", 0.8761, 0.888, 0.6277], ["O", 0.8704, 0.9252, 0.4061], ["Nb", 0.6986, 0.6839, 0.7588], ["O", 0.219, 0.6409, 0.3277], ["O", 0.5033, 0.9944, 0.8156], ["O", 0.6258, 0.0054, 0.7047], ["O", 0.9683, 0.9929, 0.8698], ["Nb", 0.9049, 0.0721, 0.4704], ["Nb", 0.2161, 0.2329, 0.373], ["Nb", 0.3567, 0.4155, 0.5056], ["O", 0.8139, 0.803, 0.3131], ["O", 0.4888, 0.8916, 0.5177], ["O", 0.3347, 0.1717, 0.4051], ["Nb", 0.419, 0.0933, 0.7928], ["O", 0.5029, 0.05, 0.2725], ["O", 0.5284, 0.5349, 0.7249], ["Nb", 0.717, 0.4387, 0.7854], ["O", 0.1536, 0.4102, 0.6847], ["O", 0.1731, 0.4146, 0.5109], ["O", 0.1553, 0.7164, 0.6347], ["Nb", 0.1676, 0.7623, 0.3583], ["O", 0.2784, 0.2304, 0.534], ["O", 0.7907, 0.6015, 0.731], ["Nb", 0.2903, 0.211, 0.6151], ["Nb", 0.5751, 0.7867, 0.5195], ["O", 0.8307, 0.2284, 0.9027], ["Nb", 0.3635, 0.4529, 0.6892], ["O", 0.2736, 0.6037, 0.4352], ["O", 0.337, 0.7938, 0.707], ["O", 0.3291, 0.4065, 0.4245], ["O", 0.4829, 0.652, 0.344], ["Nb", 0.0828, 0.3279, 0.5917], ["O", 0.8932, 0.0818, 0.7048], ["O", 0.4368, 0.6048, 0.524], ["Nb", 0.6722, 0.8067, 0.3632], ["O", 0.4376, 0.7118, 0.81], ["O", 0.9402, 0.4255, 0.5332], ["O", 0.9388, 0.7115, 0.5956], ["O", 0.4289, 0.9311, 0.6219], ["O", 0.1323, 0.8308, 0.7254], ["O", 0.2186, 0.7054, 0.8631], ["Nb", 0.0886, 0.5142, 0.4803], ["O", 0.7484, 0.4211, 0.4363], ["Nb", 0.2625, 0.5811, 0.836], ["O", 0.5839, 0.89, 0.9079], ["Nb", 0.784, 0.1671, 0.686], ["Nb", 0.5136, 0.8281, 0.6728], ["O", 0.528, 0.4314, 0.4975], ["O", 0.0912, 0.6713, 0.4275], ["Nb", 0.8942, 0.9951, 0.7998], ["O", 0.8066, 0.1366, 0.436], ["O", 0.6697, 0.1914, 0.6294], ["O", 0.3297, 0.9214, 0.3656], ["O", 0.0883, 0.1639, 0.6249], ["O", 0.9874, 0.4026, 0.4227], ["Nb", 0.6135, 0.3195, 0.6315], ["O", 0.5914, 0.1579, 0.387], ["O", 0.4284, 0.1561, 0.5992], ["Nb", 0.102, 0.8209, 0.4915], ["O", 0.0758, 0.4225, 0.851], ["O", 0.0835, 0.0615, 0.759], ["O", 0.722, 0.8192, 0.8205], ["Nb", 0.9059, 0.2938, 0.8306], ["Nb", 0.1788, 0.5893, 0.6855], ["O", 0.6057, 0.8057, 0.4397], ["Nb", 0.9667, 0.5551, 0.5975], ["O", 0.7844, 0.9243, 0.5209], ["O", 0.3461, 0.2177, 0.8057], ["Nb", 0.2547, 0.8973, 0.6637], ["O", 0.2962, 0.9216, 0.4718], ["O", 0.6591, 0.5486, 0.8206], ["O", 0.9832, 0.1874, 0.5296], ["O", 0.3309, 0.5383, 0.9009], ["O", 0.6819, 0.6235, 0.4055], ["Nb", 0.2065, 0.2479, 0.7915], ["O", 0.98, 0.7299, 0.8302], ["O", 0.2701, 0.2617, 0.7028], ["Nb", 0.7886, 0.2922, 0.4006], ["Nb", 0.136, 0.7721, 0.8049], ["O", 0.0491, 0.7846, 0.3114], ["O", 0.6166, 0.7776, 0.7159], ["O", 0.8943, 0.6885, 0.4874], ["Nb", 0.5862, 0.8899, 0.8348], ["O", 0.3875, 0.0551, 0.7168], ["O", 0.1785, 0.0241, 0.6521], ["O", 0.1036, 0.6705, 0.5282], ["O", 0.0815, 0.1701, 0.4255], ["O", 0.0243, 0.9315, 0.5158], ["O", 0.7581, 0.4561, 0.5917], ["O", 0.651, 0.3545, 0.7064], ["O", 0.9667, 0.5069, 0.672], ["O", 0.1025, 0.0734, 0.3254], ["O", 0.1471, 0.6037, 0.7648], ["O", 0.0089, 0.2037, 0.8019], ["O", 0.2873, 0.439, 0.7763], ["Nb", 0.9809, 0.8967, 0.3496], ["O", 0.5863, 0.2644, 0.8098], ["Nb", 0.4088, 0.9932, 0.5473], ["O", 0.6881, 0.6746, 0.5321], ["Nb", 0.3064, 0.5528, 0.3661], ["O", 0.2245, 0.9164, 0.5688], ["Nb", 0.8635, 0.8019, 0.5566], ["Nb", 0.0037, 0.0086, 0.6804], ["O", 0.2159, 0.3751, 0.3305], ["O", 0.3959, 0.2935, 0.308], ["O", 0.824, 0.3282, 0.3301], ["O", 0.3706, 0.6212, 0.6671], ["Nb", 0.7092, 0.5519, 0.4666], ["O", 0.857, 0.4389, 0.825], ["H", 0.472, 0.9609, 0.2578], ["H", 0.417, 0.3628, 0.2794], ["H", 0.5804, 0.0633, 0.2942], ["H", 0.4437, 0.2464, 0.298], ["H", 0.7565, 0.1401, 0.9128], ["H", 0.4226, 0.5792, 0.9145], ["H", 0.0474, 0.0767, 0.8844], ["H", 0.2604, 0.2484, 0.8973]]}, "definitions": "The barrier for holes is the channel's valence edge less the insulator's, and that for electrons is the insulator's conduction edge less the channel's. By our own rule, the glass's valence edge passes over one filled level for every 20 anions, which in oxides usually puts it 0.2 to 0.7 eV under the highest, and with nitrogen can put it further. Its conduction edge passes over up to as many empty levels that are spread over fewer than ten atoms.", "run_times": ["r²SCAN and HSE06 on the channel in our DFT code, 2 runs (3 to 12 atoms): 10 to 58 s each on 16 vCPUs (AMD EPYC).", "melt, quench and vibrations of the glass with PET-MAD, 6 runs (98 atoms): 1,696 to 1,790 s each on 4 vCPUs (Intel Xeon).", "r²SCAN relaxation of the glass in our DFT code, 6 runs (98 atoms): 217 to 749 s each on 16 vCPUs (AMD EPYC, Intel Xeon).", "levels of the glass in our DFT code, once with HSE06 and twice with dielectric-dependent PBE0, 6 runs (98 atoms): 242 to 459 s each on 16 vCPUs (AMD EPYC).", "melt and quench of the film with PET-MAD, 16 runs (131 atoms): 1,383 to 2,954 s each on 4 vCPUs (AMD EPYC, Intel Xeon).", "relaxation of the sheet on the film with PET-MAD and D3, 16 runs (167 atoms): 237 to 698 s each on 4 vCPUs (AMD EPYC, Intel Xeon).", "r²SCAN+rVV10 relaxation of the stack in our DFT code, 16 runs (167 atoms): 83 to 204 s each on 16 vCPUs (AMD EPYC, Intel Xeon)."]}